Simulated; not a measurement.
{"formula": "Pb(OH)I", "space_group": "Pnma", "property": "refractive index and optical absorption", "method": {"name": "r²SCAN with spin–orbit coupling, by independent particles, with the shift that would give HSE06's gap without the coupling, and without excitons, local fields or phonons", "program": "dft", "known_error": "In our tests it missed 15 measured gaps of compounds of Tl, Pb or Bi by 0.4 eV on average, mostly too low, and eight refractive indices were 4% too high."}, "notes": ["Each transition is smeared by 0.1 eV, which limits how well an onset is placed.", "In our tests on five halides of Tl or Pb, HSE06's gap with the coupling was 0.4 to 1.0 eV narrower than the measured one.", "The remaining notes are on the crystal's structure and ground state.", "The gap in r²SCAN is typically 20 to 30% too narrow, by our tests.", "With spin–orbit coupling a gap in r²SCAN is usually too narrow, so it needn't be nearer the real one than the gap without."], "structure": {"cell": {"a": 7.913, "b": 4.233, "c": 10.558}, "sites": [["Pb", "4c", 0.1803, 0.25, 0.0794], ["O", "4c", 0.3858, 0.25, 0.4656], ["H", "4c", 0.3145, 0.25, 0.3911], ["I", "4c", 0.4483, 0.25, 0.819]], "relaxed_in": "r²SCAN", "starting_structure": "a calculated one from the Materials Project"}, "values": {"refractive_index_at_long_wavelengths": 2.37, "electronic_permittivity": 5.63, "refractive_index_at_589_nm": 2.56, "refractive_index_at_589_nm_by_polarisation": {"along a": 2.48, "along b": 2.54, "along c": 2.65}, "birefringence_at_long_wavelengths": 0.125, "birefringence_at_589_nm": 0.175, "abbe_number": 8.9, "onset_of_direct_absorption_at_1_per_μm_eV": 3.21, "onset_above_band_gap_eV": 0.13, "onset_of_direct_absorption_at_10_per_μm_eV": 3.35, "direct_absorption_at_589_nm_per_μm": 0, "efficiency_of_an_ideal_solar_cell_0.5_μm_thick_by_direct_absorption_percent": 2.6}, "ground_state": {"method": "r²SCAN", "program": "dft", "energy_above_hull_meV_per_atom": 0, "magnetic_order": "none"}, "notes_on_the_results": {"notes": ["Every transition is moved up by 0.45 eV, which without the coupling would make the least direct gap 3.77 eV, as in HSE06. The coupling narrows r²SCAN's least direct gap by 0.56 eV, to 2.76 eV, which the shift makes 3.21 eV. It narrows r²SCAN's band gap by 0.61 eV, and the same change turns the 3.68 eV in HSE06 into 3.08 eV.", "The polarisations' onsets lie close together: their spread, from where one reaches 1 per μm to where all do, is 0.02 eV.", "Up to 10 eV, the mean ε₂, smoothed, has peaks of 8.5 at 4.3 eV and 5.9 at 6.5 eV.", "Sunlight (AM1.5G) offers 1.5 mA/cm² above the band gap of 3.08 eV, of which a film 500 nm thick on a mirror, with no reflection at its front, absorbs 1.0 by direct transitions. With only the radiative loss of a perfect absorber with that gap, a film's efficiency would be 2.6%.", "Without the coupling, by the same functional and shift, absorption would reach 1 per μm at 3.81 eV, which is 0.13 eV above its band gap of 3.68 eV; the spread between polarisations would be 0.14 eV; the index at 589 nm would be 2.43; the Abbe number would be 13.0; a film's efficiency would be 0.3%."]}, "run_times": {"this_property": ["r²SCAN single point, 2 runs (16 atoms): 11 s (36 k-points) and 21 s (120 k-points) on 4 vCPUs (AMD EPYC).", "HSE06 single point with band energies (16 atoms, 20 k-points, bands at 10 k-points): 29 s on 16 vCPUs (AMD EPYC).", "r²SCAN+SOC single point with band energies (16 atoms, 36 k-points, with a search for the band edges over many further k-points): 15 s on 16 vCPUs (AMD EPYC).", "r²SCAN+SOC single point with independent-particle optics (16 atoms, 72 k-points, 1,944-point k-mesh for the optics, 134 empty bands): 43 min on 32 vCPUs (AMD EPYC).", "r²SCAN single point with independent-particle optics (16 atoms, 72 k-points, 1,944-point k-mesh for the optics, 67 empty bands): 3.7 min on 16 vCPUs (AMD EPYC).", "r²SCAN single point with independent-particle optics (16 atoms, 48 k-points, 67 empty bands): 5.9 min on 4 vCPUs (AMD EPYC).", "Together these used 24 vCPU-hours."]}}